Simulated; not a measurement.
{"formula": "Sr3Ca3As4P2", "space_group": "P-62m", "property": "relaxed structure and formation energy", "method": {"name": "r²SCAN+rVV10", "program": "dft", "known_error": "On compounds with a large volume per atom in our tests, it missed measured formation enthalpies by 0.06 eV per atom and volumes by 1.7% on average. Its competing phases and elements may have used one too. Put on one zero, their energies agreed within 0.13 meV per atom in nine of ten, but about one magnetic run in fifty ended in another state."}, "notes": ["A learned potential took the relaxation's first steps, and DFT finished it. No distortion of lower symmetry was looked for, except any that an order of spins or orbitals brings, so the crystal may be unstable against one.", "The hull is built from a list of measured and predicted phases of these elements, in the same method. Most of those were relaxed by a learned potential and then loosely by DFT, which in a few left the potential's cell as it was.", "Our list of phases has no other structure of this formula, so none was compared."], "caution": "Some of these results are doubtful; see the notes after them.", "structure": {"cell": {"a": 7.951, "c": 6.034}, "sites": [["Sr", "3f", 0.3527, 0, 0], ["Ca", "3g", 0.6948, 0, 0.5], ["As", "4h", "1/3", "2/3", 0.2945], ["P", "2e", 0, 0, 0.1931]], "relaxed_in": "r²SCAN+rVV10", "before_relaxation": {"source": "a calculated one from the Open Quantum Materials Database", "space_group": "P-62m", "cell": {"a": 8.014, "c": 6.063}, "sites": [["Sr", "3f", 0.3514, 0, 0], ["Ca", "3g", 0.6951, 0, 0.5], ["As", "4h", "1/3", "2/3", 0.2927], ["P", "2e", 0, 0, 0.193]]}}, "values": {"formation_energy_eV_per_atom": -1.278, "energy_above_hull_meV_per_atom": 18, "cohesive_energy_eV_per_atom": 3.93, "band_gap_eV": 0.39, "gap_is_direct": false, "least_direct_gap_eV": 1.27, "density_g_per_cm3": 3.74, "volume_Å3_per_atom": 27.53, "magnetic_order": "none", "dimensions_of_bonding": 3, "is_polar": false, "nearest_neighbours_Å": {"P–P": 2.33, "As–As": 2.48, "Ca–As": 3.03, "Sr–P": 3.04}, "neighbours": {"Sr": "2 P at 3.04 Å and 4 As at 3.13 Å", "Ca": "4 As at 3.03 Å and 2 P at 3.05 Å", "As": "1 As at 2.48 Å, 3 Ca at 3.03 Å and 3 Sr at 3.13 Å", "P": "1 P at 2.33 Å, 3 Sr at 3.04 Å and 3 Ca at 3.05 Å"}, "lowest_mixture_of_other_formulas": [{"formula": "SrCaAs2", "space_group": "P6_3/mmc", "share_of_atoms": 0.333, "formation_energy_eV_per_atom": -1.303, "structure_is_from": "our own calculations"}, {"formula": "SrAs", "space_group": "P-62m", "share_of_atoms": 0.333, "formation_energy_eV_per_atom": -1.297, "structure_is_from": "the Materials Project"}, {"formula": "CaP", "space_group": "P-62m", "share_of_atoms": 0.333, "formation_energy_eV_per_atom": -1.288, "structure_is_from": "the Materials Project"}], "energy_above_that_mixture_meV_per_atom": 18}, "notes_on_the_results": {"notes": ["With a gap as narrow as this crystal's, r²SCAN+rVV10 can put the wrong valley lowest, as it does in Ge.", "Through its 4 As and 2 P, Sr shares edges with 6 Sr and 6 Ca, and corners with 6 Ca. Through its 4 As and 2 P, Ca shares edges with 6 Sr and 6 Ca, and corners with 6 Sr.", "The formation energy is relative to fcc Sr (ferromagnetic in r²SCAN+rVV10, unlike the real metal; the moments lower that metal by about 8 meV per Sr atom), fcc Ca, grey As and black P (measured enthalpies usually start from red P or else from white P, which lies higher).", "No moments survive from a start with parallel spins.", "The band gap is indirect, from Γ to A. The least direct gap lies at A.", "In r²SCAN+rVV10, a gap as narrow as this crystal's is often half the real one, or less."]}, "run_times": {"relaxation_and_ground_state": ["The learned potential PET-MAD, first guess at the structure, which DFT may not use (12 atoms): 12 s on 4 vCPUs (AMD EPYC).", "r²SCAN+rVV10 single point, 2 runs (12 atoms): 20 s (150 k-points) and 24 s (36 k-points, spin-polarised) on 4 vCPUs (AMD EPYC).", "r²SCAN+rVV10 relaxation (12 atoms, 80 k-points, 7 steps): 14 s on 16 vCPUs (AMD EPYC).", "r²SCAN+rVV10 single point with band energies (12 atoms, 80 k-points, bands at 64 k-points): 15 s on 16 vCPUs (AMD EPYC).", "r²SCAN+rVV10 single point with band energies (12 atoms, 80 k-points, bands at 6 k-points): 15 s on 4 vCPUs (AMD EPYC).", "Together these used 12 vCPU-minutes."]}}